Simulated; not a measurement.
{"series": "Exchange of hydroxide, oxide or water for H₂O₂, to give Te(VI) with n × peroxide, at a net charge of −1", "what_changes": "the number of ligands, n", "about": "These values are gathered from the members' own records, and the series may have further members that aren't given here. A pair of members is compared in the methods that have both. The methods disagree on it if two put it in opposite orders, each by more than any stated margin, and it's otherwise too close to tell if one is within that margin. Signs are counted likewise. A percentage is null where the mean size is within the margin. Agreement between methods doesn't show that they're right.", "quantities": [{"quantity": "log₁₀ K of exchange, with 12 outer waters", "methods_and_checks": ["Single points in def2-TZVPD and SMD water, with any CCSD(T) in a local approximation (DLPNO) and near its basis limit, on B3LYP-D4's structures and vibrations of the lowest forms that a learned potential proposed, at 25 °C. Any CCSD(T) has ωB97M-V's outer waters. All methods share their arrangements, which scatter by about 6 kJ/mol a solute, so small differences between members may be chance. We found too few measured constants of this sort to check it. As a rough guide, this is the check of our binding constants. Against 553 binding constants that were measured, or follow from measured constants, ωB97M-V's values with 12 outer waters were 2.5 powers of ten off on average (50% of their mean size), with a mean error of +1.8."], "members": [{"member": "n = 1", "note": "[TeO(OH)₅]⁻ + H₂O₂ ⇌ [TeO(HO₂)(OH)₄]⁻ + H₂O.", "ωB97M-V": -1.5, "PBE0-D3(BJ)": -0.1, "r²SCAN-D4": -0.3, "CCSD(T)": -1.4}, {"member": "n = 2", "note": "[TeO(HO₂)(OH)₄]⁻ + H₂O₂ ⇌ [TeO(HO₂)₂(OH)₃]⁻ + H₂O.", "ωB97M-V": 1.4, "PBE0-D3(BJ)": 1.9, "r²SCAN-D4": 2.6, "CCSD(T)": 2.0}, {"member": "n = 3", "note": "[TeO(HO₂)₂(OH)₃]⁻ + H₂O₂ ⇌ [TeO(HO₂)₃(OH)₂]⁻ + H₂O.", "ωB97M-V": -4.6, "PBE0-D3(BJ)": -4.5, "r²SCAN-D4": -3.8, "CCSD(T)": -4.8}], "agreement": {"margin": 0.5, "all methods": {"on_each_member's_sign": {"agree": 2, "disagree": 0, "too_close_to_tell": 1}, "on_each_pair's_order": {"agree": 3, "disagree": 0}}, "PBE0-D3(BJ) against ωB97M-V": {"on_each_member's_sign": {"agree": 2, "disagree": 0, "too_close_to_tell": 1}, "on_each_pair's_order": {"agree": 3, "disagree": 0}, "mean_difference": 0.667, "mean_absolute_difference_as_percent_of_the_mean_size": 26.7, "mean_absolute_difference_in_changes_between_members_as_percent_of_their_mean_size": 21.7}, "r²SCAN-D4 against ωB97M-V": {"on_each_member's_sign": {"agree": 2, "disagree": 0, "too_close_to_tell": 1}, "on_each_pair's_order": {"agree": 3, "disagree": 0}, "mean_difference": 1.07, "mean_absolute_difference_as_percent_of_the_mean_size": 42.7, "mean_absolute_difference_in_changes_between_members_as_percent_of_their_mean_size": 6.7}, "CCSD(T) against ωB97M-V": {"on_each_member's_sign": {"agree": 3, "disagree": 0}, "on_each_pair's_order": {"agree": 3, "disagree": 0}, "mean_difference": 0.167, "mean_absolute_difference_as_percent_of_the_mean_size": 12.0, "mean_absolute_difference_in_changes_between_members_as_percent_of_their_mean_size": 13.3}}}, {"quantity": "log₁₀ K of exchange, with no outer waters", "methods_and_checks": ["Single points in def2-TZVPD and SMD water, with any CCSD(T) in a local approximation (DLPNO) and near its basis limit, on B3LYP-D4's structures and vibrations of the lowest forms that a learned potential proposed, at 25 °C. Each species' form was chosen by ωB97M-V, allowing for outer waters, and so needn't be its lowest without them, or in another method. We found too few measured constants of this sort to check it. As a rough guide, this is the check of our binding constants. Against 553 binding constants that were measured, or follow from measured constants, ωB97M-V's values with no outer waters were 9.3 powers of ten off on average (185% of their mean size), with a mean error of +9.3."], "members": [{"member": "n = 1", "note": "[TeO(OH)₅]⁻ + H₂O₂ ⇌ [TeO(HO₂)(OH)₄]⁻ + H₂O.", "ωB97M-V": -0.6, "PBE0-D3(BJ)": 0.0, "r²SCAN-D4": 1.1, "LC-ωPBE-D3(BJ)": -1.0, "CCSD(T)": -0.5}, {"member": "n = 2", "note": "[TeO(HO₂)(OH)₄]⁻ + H₂O₂ ⇌ [TeO(HO₂)₂(OH)₃]⁻ + H₂O.", "ωB97M-V": -0.6, "PBE0-D3(BJ)": 0.0, "r²SCAN-D4": 1.1, "LC-ωPBE-D3(BJ)": -0.9, "CCSD(T)": 0.1}, {"member": "n = 3", "note": "[TeO(HO₂)₂(OH)₃]⁻ + H₂O₂ ⇌ [TeO(HO₂)₃(OH)₂]⁻ + H₂O.", "ωB97M-V": -3.5, "PBE0-D3(BJ)": -2.8, "r²SCAN-D4": -1.2, "LC-ωPBE-D3(BJ)": -4.1, "CCSD(T)": -3.6}], "agreement": {"margin": 0.5, "all methods": {"on_each_member's_sign": {"agree": 1, "disagree": 2}, "on_each_pair's_order": {"agree": 2, "disagree": 0, "too_close_to_tell": 1}}, "PBE0-D3(BJ) against ωB97M-V": {"on_each_member's_sign": {"agree": 1, "disagree": 0, "too_close_to_tell": 2}, "on_each_pair's_order": {"agree": 2, "disagree": 0, "too_close_to_tell": 1}, "mean_difference": 0.633, "mean_absolute_difference_as_percent_of_the_mean_size": 40.4, "mean_absolute_difference_in_changes_between_members_as_percent_of_their_mean_size": 3.4}, "r²SCAN-D4 against ωB97M-V": {"on_each_member's_sign": {"agree": 1, "disagree": 2}, "on_each_pair's_order": {"agree": 2, "disagree": 0, "too_close_to_tell": 1}, "mean_difference": 1.9, "mean_absolute_difference_as_percent_of_the_mean_size": 121.3, "mean_absolute_difference_in_changes_between_members_as_percent_of_their_mean_size": 20.7}, "LC-ωPBE-D3(BJ) against ωB97M-V": {"on_each_member's_sign": {"agree": 3, "disagree": 0}, "on_each_pair's_order": {"agree": 2, "disagree": 0, "too_close_to_tell": 1}, "mean_difference": -0.433, "mean_absolute_difference_as_percent_of_the_mean_size": 27.7, "mean_absolute_difference_in_changes_between_members_as_percent_of_their_mean_size": 10.3}, "CCSD(T) against ωB97M-V": {"on_each_member's_sign": {"agree": 1, "disagree": 0, "too_close_to_tell": 2}, "on_each_pair's_order": {"agree": 2, "disagree": 0, "too_close_to_tell": 1}, "mean_difference": 0.233, "mean_absolute_difference_as_percent_of_the_mean_size": 19.1, "mean_absolute_difference_in_changes_between_members_as_percent_of_their_mean_size": 27.6}}}, {"quantity": "the product's shortest bond from the centre to that ligand, in Å", "methods_and_checks": ["B3LYP-D4 in C-PCM water, with no outer waters. Each species' form was chosen by ωB97M-V, allowing for outer waters, and so needn't be its lowest without them, or in another method."], "members": [{"member": "n = 1", "note": "In [TeO(HO₂)(OH)₄]⁻.", "B3LYP-D4": 2.09}, {"member": "n = 2", "note": "In [TeO(HO₂)₂(OH)₃]⁻.", "B3LYP-D4": 2.074}, {"member": "n = 3", "note": "In [TeO(HO₂)₃(OH)₂]⁻.", "B3LYP-D4": 2.073}]}]}